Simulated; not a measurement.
{"formula": "GaPO4", "space_group": "P3_121", "property": "point defect", "of": {"defect": "N on O's site", "site": ["O", "6c", 0.1343, 0.7259, 0.7951]}, "method": {"name": "HSE06 supercell at one k-point, with the atoms held where r²SCAN left them after a search in PBEsol, and corrected for its size", "program": "VASP 6.6.1, with our DFT code for the band gap and the permittivities, and pydefect 0.10.1 for the correction", "known_error": "Only two deep acceptors' levels were checked, which were 0.06 and 0.13 eV deeper than measured."}, "notes": ["Charges from +1 to −1 were calculated, in a supercell of 72 atoms whose images lie 9.8 Å apart. There, at one mean-value k-point, away from Γ, VASP relaxed eleven defect structures with PBEsol, and then, with r²SCAN, the best at each charge that the defect held. A relaxation stops, often at its first step in the second functional, once it is predicted to gain under 4 meV more in the first or 8 meV in the second, and that gain is counted. One that runs out of steps may have up to 50 meV left. The size correction (after Kumagai and Oba) uses a static permittivity of 5.5 to 5.6 by axis. Of two sites it is on the one that is lowest at a charge of −1, by 0.30 eV in PBEsol. Its other charges were started only there, and on another site its levels may differ.", "Each charge's spin was chosen at a k-point that splits degenerate levels, and in PBEsol unless another came close there, so a higher one may be the true one. Only the nearest neighbours are listed, so longer bonds may be left out.", "The remaining notes are on the crystal's structure and ground state.", "The gap in r²SCAN is typically 20 to 30% too narrow, by our tests."], "caution": "Some of these results are doubtful; see the notes after them.", "values": {"host_band_gap_eV": 6.68, "stable_charges": [1, 0, -1], "transition_levels": [{"charges": "+1/0", "above_valence_band_eV": 1.37, "below_conduction_band_eV": 5.31}, {"charges": "0/-1", "above_valence_band_eV": 3.3, "below_conduction_band_eV": 3.38}]}, "structure": {"cell": {"a": 4.904, "c": 11.082}, "sites": [["Ga", "3a", 0.4561, 0, "1/3"], ["P", "3b", 0.4559, 0, "5/6"], ["O", "6c", 0.0886, 0.6808, 0.2746], ["O", "6c", 0.1343, 0.7259, 0.7951]], "relaxed_in": "r²SCAN", "starting_structure": "a measured one from the Crystallography Open Database"}, "ground_state": {"method": "r²SCAN", "program": "our DFT code", "energy_above_hull_meV_per_atom": 0, "magnetic_order": "none"}, "notes_on_the_results": {"notes": ["VASP then ran HSE06 on three of the defect's structures and on the perfect cell, with the atoms held. Those are the states that were stable in r²SCAN or might become so, and the hybrid hasn't tested any other charge. The valence-band top is the perfect cell's highest level, moved by r²SCAN's step from its k-point to the true top, and the gap of 6.7 eV is HSE06's by our DFT code.", "As the Fermi level rises through the gap, the defect's charge goes from +1 to 0, then −1. (+1/0) lies 1.37 eV above the valence-band top and 5.31 eV below the conduction-band bottom. (0/−1) lies 3.30 eV above the valence-band top and 3.38 eV below the conduction-band bottom.", "Counting from the valence-band top, the study from r²SCAN's energies, in the same gap, has (+1/0) at 1.43 eV; (0/−1) at 3.32 eV.", "At a charge of −1, it has 1 P at 1.59 Å and 1 Ga at 1.86 Å, where O had 1 P at 1.53 Å and 1 Ga at 1.83 Å, and lies 0.5 Å off the site, and one Ga atom has moved 0.8 Å towards the defect's site. At a charge of 0, with one unpaired electron and 82% of the atoms' spin on one N, it has 1 P at 1.63 Å and 1 Ga at 1.88 Å, where O had 1 P at 1.53 Å and 1 Ga at 1.83 Å. At a charge of +1, with two unpaired electrons and 80% of the atoms' spin on one N, it has 1 P at 1.69 Å and 1 Ga at 1.99 Å, where O had 1 P at 1.53 Å and 1 Ga at 1.83 Å.", "At a charge of +1, HSE06 leaves a force of 0.8 eV/Å, net of any in the perfect cell, on an atom, so that state might gain up to some tenths of an eV by relaxing.", "HSE06 often makes so wide a gap too narrow, by a few tenths of an eV or, in the widest, by over 2 eV, so levels may lie further from one edge or both than is given, and one just inside the true gap may be missed."]}, "run_times": {"this_property": ["Our DFT code, r²SCAN single point (18 atoms, 50 k-points): 16 s on 4 vCPUs (Intel Xeon).", "Our DFT code, HSE06 single point with band energies (18 atoms, 36 k-points, bands at 1 k-point): 44 s on 16 vCPUs (AMD EPYC).", "Our DFT code, r²SCAN single point with band energies (18 atoms, 108 k-points, bands at 4 k-points): 16 s on 4 vCPUs (AMD EPYC).", "Our DFT code, r²SCAN DFPT Γ-point phonons, permittivity and Born charges with their ground state (18 atoms, 50 k-points, further k-points of its own for the field's response): 2.3 min on 4 vCPUs (Intel Xeon Platinum 8259CL).", "pydefect, finite-size charge corrections, 12 runs: 2 to 3 s each on 4 vCPUs, summing to 27 s.", "Its runs, timed or not, include those on the perfect crystal, and the semilocal search for the defect's structures."]}}